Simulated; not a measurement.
{"formula": "Ca3GaN3", "space_group": "Cmcm", "property": "band gap", "method": {"name": "HSE06, without phonons or spin–orbit coupling, but for the values that name the coupling", "program": "dft", "known_error": "In our tests on 150 semiconductors to which it gave 1 to 4 eV, HSE06 missed the measured gap by 0.3 eV on average, and was up to about 1 eV too narrow in ionic ones."}, "caution": "The crystal's structure or ground state is in some doubt; see the notes after the results.", "structure": {"cell": {"a": 8.591, "b": 10.333, "c": 5}, "sites": [["Ca", "4c", 0, 0.1031, 0.25], ["Ca", "8g", 0.2305, 0.381, 0.25], ["Ga", "4c", 0, 0.6916, 0.25], ["N", "4c", 0, 0.8807, 0.25], ["N", "8g", 0.2047, 0.627, 0.25]], "relaxed_in": "r²SCAN", "starting_structure": "a calculated one from the Open Quantum Materials Database"}, "values": {"band_gap_eV": 1.34, "gap_type": "direct", "valence_top_at": "Γ", "conduction_bottom_at": "Γ", "least_direct_gap_eV": 1.34, "band_gap_with_spin_orbit_eV": 1.34}, "ground_state": {"method": "r²SCAN", "program": "dft", "energy_above_hull_meV_per_atom": 41, "band_gap_eV": 0.81, "magnetic_order": "none"}, "notes_on_the_results": {"notes": ["Spin–orbit coupling doesn't change the gap in r²SCAN on this structure, and so is taken not to change HSE06's.", "The remaining notes are on the crystal's structure and ground state.", "The crystal lies 41 meV per atom above another structure of this formula, one from the Materials Project in space group P6_3/m."]}, "run_times": {"this_property": ["HSE06 single point (14 atoms, 64 k-points): 19 s on 16 vCPUs (AMD EPYC).", "r²SCAN+SOC single point with band energies (14 atoms, 64 k-points, with a search for the band edges over many further k-points): 14 s on 16 vCPUs (AMD EPYC).", "Together these used 8.8 vCPU-minutes.", "Of these, the runs added for a study of the band edges with spin–orbit coupling (methods run: r²SCAN+SOC) used 3.7 vCPU-minutes.", "A calculation may also rest on runs that weren't added for it."]}}